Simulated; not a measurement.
{"title": "Selective deposition: binding and first reactions of NH₃ [ammonia] on bare W(110)", "notation": "A star marks what is bound to the surface.", "series": [{"series": "Selective deposition: NH₃ [ammonia] on each surface", "what_changes": "the surface"}, {"series": "Selective deposition: each co-reactant on bare W(110)", "what_changes": "the co-reactant"}], "method": {"slab": "The slab was cut from the bulk crystal, with 4 atomic layers. The lowest 2 are held at the bulk's places. For this record DFT relaxed all but the 32 held atoms of the slab's 64 (W₆₄), in a periodic cell of 10.95 by 10.95 Å at 109° (1.13 nm²) that is 22.5 Å high.", "dft": "Plane-wave PAW DFT, with a cutoff of 510 eV (around which the plane waves fade out), a 3×3 mesh of k-points centred on Γ, Gaussian smearing of 0.2 eV and a dipole correction. Each gas is one molecule in a box, at the same cutoff. Structures were converged on r²SCAN+rVV10's own forces, to 0.03 eV/Å unless a doubt says otherwise, by our optimiser, in which a learned potential only chooses the next point. Each energy is then a single point with a search for lower electronic states, magnetic ones included. The values in optB88-vdW, rev-vdW-DF2 and RPBE are such single points on r²SCAN+rVV10's structures, and not those methods' own minima or saddles. RPBE has no dispersion term, so can put a state that dispersion binds, as it does a large adsorbed molecule, far too high.", "search_for_poses": "Poses of the whole molecule were proposed by the learned potential PET-MAD-S 1.6.0 and another learned potential, from 208 starts and by brief heating. DFT relaxed 5 of the lowest. The bound state is the lowest that stayed whole, of those and of the reactions' own starts, and a lower one may exist.", "search_for_reactions": "The sorts of reaction were chosen by rule, from the molecule's groups and the face's sites. Each was searched with the potential PET-MAD (PET-MAD-S 1.6, learned from r²SCAN without spin), with D3(BJ) added, from many docked starts at a few sites of each kind and from the lowest poses, by climbing from half-made bonds and by driving them. DFT followed the likeliest paths of the likeliest sorts, going by their tops and by how firmly their products are held. A product is its own path's, and a lower one may lie at another site. A saddle has a negative curvature in DFT, and was followed down on both sides. No barrier was searched for between the gas, the bound state and a path's own start. A lower path, or another reaction altogether, may exist.", "warnings": "The optimiser's points go through the program's interface for dynamics, which can warn of a trajectory's energy whenever the search jumps to an unrelated structure. A real change of electronic state at a given structure shows against its single point, and is then listed as a doubt.", "states": "All of these are r²SCAN+rVV10's, unless a key names another method. An atom's number is its place in the cell, and a bonded neighbour is any atom within about 1.3 times the sum of the covalent radii, which at a saddle can be a mere contact. Energies count from the surface before the step, with any arriving gas far away. An imaginary wavenumber is from DFT's curvature along a direction that the optimiser's model gave, so its size is a lower limit. Where a molecule has no bound empty level, its LUMO is a state of its box. A d band's centre is taken from 10 eV below the Fermi level to 5 eV above. The dipole is the whole cell's, and is positive where its positive end is on top. Lists of vibrations hold the other atoms still, and so can give a smaller imaginary one. Positions are those of the molecule and the atoms that hold it, with the vacuum along +z."}, "known_errors": ["This method's transition states missed our check against measurements: r²SCAN+rVV10 put 18 of 19, mostly of small molecules on silicon and metals, lower against the gas than experiments do, and was off by 0.38 eV on average (76% of their mean size, or 3.7 decades in a rate at 250 °C), and rev-vdW-DF2 by 0.30 eV (59%). A second check judged r²SCAN+rVV10's mean errors by pass marks that we fixed beforehand. Its measurements are mostly of small molecules, and its desorptions mostly of weakly bound ones, near 200 K. The 55 free-energy barriers to desorption from metals were 22% off, mostly too high, which passes, but is no better than guessing one value for all (rev-vdW-DF2 was 30% off, mostly too low, and misses). Without Au and Ag r²SCAN+rVV10's error is 32%, which would miss. The 31 on bare oxides and graphite were 18% off, which passes (rev-vdW-DF2 was 29% off, and misses). The 20 prefactors of desorption were 1.5 decades off, mostly too high, which only just passes, but is no better than guessing one value for all. The 16 free-energy barriers to a first reaction on metals were 26% off, mostly too low, which misses (rev-vdW-DF2 was 26% off, mostly too low, and misses). The 14 free-energy barriers to a layer's decomposition on metals were 51% off, mostly too high, which misses, and is no better than guessing one value for all (rev-vdW-DF2 was 50% off, and misses). The worst was four times too high, in a perfect layer that left its fragments no free site, and 3 more layers gave no value. The 10 chances that a precursor reacts at a collision were 4.2 decades off, too high in 8, which misses, and is no better than guessing one value for all (rev-vdW-DF2 was 4.0 decades off, too high in 8, and misses). About half of those references are our estimates from the dose that saturates a face, whereas the calculation is for its best site. The 12 chances that H₂ or CH₄ reacts at a collision with a metal were 1.6 decades off, too high in 12, which passes (rev-vdW-DF2 was 1.0 decades off, too high in 10, and passes). The 43 full layers' densities were 27% off, which misses. On metals the outcome was right for 42 of 43 molecules that react on heating, and 18 of 27 that leave whole, which misses. Another 5 of its slowest cases hadn't ended. No rate was checked for a precursor of Mo, Ru or Hf, on a native oxide, or for any precursor on a layer.", "In r²SCAN+rVV10, 39 bound states moved by 0.02 eV on average (1% of the binding), and by 0.2 eV at most. The tops of 34 fastest reactions moved by 0.11 eV (11% of the barrier): four were lower by 0.1 to 0.5 eV, and three were higher, the worst by 0.8 and 1.2 eV. Once a slower reaction's top fell by 0.5 eV, which made it the fastest. Both searches share their potentials and their rules for sites, so they can miss the same path.", "Outside the rates, energies are electronic ones, extrapolated to no smearing, with no zero-point, thermal or entropy terms and no spin–orbit coupling. They hold for this slab and coverage, and the slab's size wasn't varied for this case.", "The face is one ideal slab, without steps, defects or impurities other than any that its description names, and it carries one such molecule in each cell.", "These are calculated steps on ideal slabs, and no forecast of whether or where a film grows, even where the methods agree. A rule that we built on such steps called 22 of 50 published cases of selective deposition rightly (44%), where always saying “no selectivity” gets 25."], "binding": {"value": {"quantity": "adsorption energy, which is negative where it binds. With its sign turned it's the barrier to desorption, if none lies in the way of adsorption", "eV": {"r²SCAN+rVV10": -1.34, "optB88-vdW": -1.2, "rev-vdW-DF2": -1.21, "RPBE": -0.76}, "agreement": "The slab's 3 methods with dispersion agree on the sign, and span 0.14 eV, or 10% of r²SCAN+rVV10's value. RPBE, without dispersion, has the same sign as r²SCAN+rVV10."}, "relaxed_poses_above_the_lowest_in_r²SCAN+rVV10_eV": "0.00, 0.00, 0.00, 0.00, 0.00. These are the relaxations' own energies, before any search for a lower magnetic state.", "held_by": "1 bond between its N and the face's W", "shortest_distances_Å": {"its N to the face's W": 2.27}, "states": {"the surface alone": {"bonded_neighbours_Å": {"W50": "10 W at 2.68 to 3.16"}, "bader_charges_e": {"W50": -0.06}, "work_function_eV": 4.99, "d_band_centres_from_the_fermi_level_eV": {"W50": -0.2}, "dipole_e_Å": 0.06}, "the free molecule": {"bonded_neighbours_Å": {"N65": "H67 1.01, H66 1.01, H68 1.01", "H67": "N65 1.01"}, "bader_charges_e": {"N65": -1.05, "H67": 0.35}, "homo_lumo_gap_eV": {"r²SCAN+rVV10": 6.23}}, "the bound molecule": {"bonded_neighbours_Å": {"W50": "N65 2.27, 10 W at 2.75 to 3.19", "N65": "H66 1.02, H68 1.02, H67 1.02, W50 2.27", "H67": "N65 1.02"}, "bader_charges_e": {"W50": 0.24, "N65": -1.15, "H67": 0.41, "sum over the atoms from the gas": 0.07}, "work_function_eV": 4.2, "dipole_e_Å": 0.55}}, "vibrations": {"method": "r²SCAN+rVV10, harmonic, with imaginary wavenumbers written as negative", "moving_atoms": "H3N", "zero_point_energy_less_the_reactants_eV": 0.11, "wavenumbers_per_cm": [3541, 3529, 3409, 1626, 1621, 1205, 605, 575, 354, 132, 103, 64]}, "positions_Å": "W50 2.74 7.74 12.77; N65 2.72 7.76 15.04; H66 3.58 8.15 15.41; H67 1.94 8.32 15.38; H68 2.61 6.82 15.41"}, "reactions": [{"sort": "scission of its N–H bond", "equation": "NH₃ → NH₂* + H*", "reacting_bonds": {"where_the_path's_search_began": "over one W atom", "bonds_to_break": ["N65–H67"], "pairs_that_the_search_drew_together": ["H67–W49", "N65–W49"]}, "outcome": "One saddle was found on the path.", "values": [{"quantity": "barrier, from the bound molecule to the highest saddle", "eV": {"r²SCAN+rVV10": 0.86, "optB88-vdW": 0.94, "rev-vdW-DF2": 0.87, "RPBE": 1.02}, "agreement": "The slab's 3 methods with dispersion span 0.08 eV, or 9% of r²SCAN+rVV10's value."}, {"quantity": "energy of the highest saddle, from the reactants apart", "eV": {"r²SCAN+rVV10": -0.48, "optB88-vdW": -0.26, "rev-vdW-DF2": -0.34, "RPBE": 0.26}, "agreement": "The slab's 3 methods with dispersion agree on the sign, and span 0.22 eV, or 46% of r²SCAN+rVV10's value. RPBE, without dispersion, has the opposite sign to r²SCAN+rVV10."}, {"quantity": "reaction energy with all the products on the surface, from the reactants apart", "eV": {"r²SCAN+rVV10": -2.3, "optB88-vdW": -2.02, "rev-vdW-DF2": -2.06, "RPBE": -1.42}, "agreement": "The slab's 3 methods with dispersion agree on the sign, and span 0.28 eV, or 12% of r²SCAN+rVV10's value. RPBE, without dispersion, has the same sign as r²SCAN+rVV10."}], "states": [{"state": "the path's start", "is": "a minimum", "energy_eV": -1.34, "lengths_Å": {"N65–H67": 1.02, "H67–W49": 3.37, "N65–W49": 3.66}, "bonded_neighbours_Å": {"W49": "10 W at 2.66 to 3.19", "N65": "H68 1.02, H66 1.02, H67 1.02, W50 2.27", "H67": "N65 1.02"}, "bader_charges_e": {"W49": -0.09, "N65": -1.15, "H67": 0.41, "sum over the atoms from the gas": 0.07}, "work_function_eV": 4.2, "dipole_e_Å": 0.55, "other_bonds_since_the_reactants": "W50–N65 formed"}, {"state": "the saddle", "is": "a saddle", "energy_eV": -0.48, "lengths_Å": {"N65–H67": 1.31, "H67–W49": 1.94, "N65–W49": 2.43}, "imaginary_wavenumber_per_cm": 1299, "bonded_neighbours_Å": {"W49": "H67 1.94, N65 2.43, 10 W at 2.69 to 3.21", "N65": "H66 1.02, H68 1.02, H67 1.31, W50 2.23, W49 2.43", "H67": "N65 1.31, W49 1.94"}, "bader_charges_e": {"W49": 0.06, "N65": -1.2, "H67": 0.09, "sum over the atoms from the gas": -0.3}, "work_function_eV": 4.42, "dipole_e_Å": 0.4, "other_bonds_since_the_reactants": "W50–N65 formed"}, {"state": "the path's end", "is": "a minimum", "energy_eV": -2.3, "lengths_Å": {"N65–H67": 2.78, "H67–W49": 2.97, "N65–W49": 2.17}, "bonded_neighbours_Å": {"W49": "N65 2.17, 10 W at 2.71 to 3.25", "N65": "H66 1.01, H68 1.02, W50 2.16, W49 2.17", "H67": "W53 1.89, W54 1.90"}, "bader_charges_e": {"W49": 0.3, "N65": -1.3, "H67": -0.48, "sum over the atoms from the gas": -1.01}, "work_function_eV": 4.59, "dipole_e_Å": 0.3, "other_bonds_since_the_reactants": "W50–N65, W53–H67 and W54–H67 formed"}], "vibrations_at_its_top": {"method": "r²SCAN+rVV10, harmonic, with imaginary wavenumbers written as negative", "moving_atoms": "H3NW", "zero_point_energy_less_the_reactants_eV": -0.08, "wavenumbers_per_cm": [3478, 3388, 1633, 1482, 1062, 851, 607, 468, 411, 236, 163, 135, 131, 126, -1303]}, "positions_Å": {"the saddle": "W49 3.68 5.17 12.67; W50 2.71 7.73 12.73; N65 3.42 6.67 14.56; H66 2.72 6.25 15.17; H67 4.46 5.93 14.27; H68 4.01 7.27 15.14", "the path's end": "W49 3.62 5.14 12.71; W50 2.72 7.73 12.73; W53 6.40 5.20 12.68; W54 5.51 7.78 12.64; N65 3.19 6.43 14.40; H66 2.40 6.24 15.00; H67 5.94 6.49 13.97; H68 4.00 6.61 14.98"}}], "rates": {"about": "Rates are by transition-state theory, from each named method's energies on r²SCAN+rVV10's structures, with a value for each temperature. The spread is the range of the methods' logarithms. rev-vdW-DF2 and optB88-vdW are close kin, so their agreement shows little. Gases are ideal, with their translation, rigid rotation, symmetry number and spin. Calculated vibrations are r²SCAN+rVV10's harmonic ones, of the whole molecule and of the surface's light atoms that it engages. A small imaginary one counts as real, and any under 50 cm⁻¹ is raised to that. Every site is taken to cover 0.2 nm², to match the calculated one, to ignore its neighbours and to trap each molecule that strikes it while it's empty. Desorption follows from that by detailed balance. “At once” marks a constant over kT/h, about 10¹³ s⁻¹, where this theory fails and no spread is given. A reaction's rate is how fast an unreacted site is converted for good, if that were its only reaction. A product can fall back until its by-product leaves, or until a further step uses it up, which is assumed to take a second. Only the time that a site spends unreacted is counted, so a rate can exceed that step's. An H atom that splits off an arriving molecule on a metal is assumed not to return. The rate includes the wait for a molecule, so it can't exceed the collisions, and methods that all reach that limit may still differ on the barrier. Tunnelling, other conformers and a weakly bound molecule's free gliding are left out, so the spread isn't the whole error. These are single steps on an ideal face, and not rates of growth.", "celsius": [150, 250, 350, 450], "gas_pressure_Pa": 10, "log10_collisions_with_a_site_per_second": [4.8, 4.7, 4.7, 4.7], "the_whole_molecule": {"vibrations": "calculated", "entropy_of_adsorption_J_per_mol_K_at_250_C_and_1_bar": -134, "desorption": {"log10_prefactor_per_second_at_250_C": 15.5, "arrhenius_activation_energy_eV_at_250_C": {"r²SCAN+rVV10": 1.21, "rev-vdW-DF2": 1.08, "optB88-vdW": 1.07}, "log10_rate_constant_per_second": {"r²SCAN+rVV10": [1.1, 3.8, 5.7, 7.0], "rev-vdW-DF2": [2.6, 5.1, 6.7, 7.9], "optB88-vdW": [2.7, 5.2, 6.8, 8.0], "spread": [1.6, 1.4, 1.1, 1.0]}}, "log10_share_of_sites_taken_if_it_did_not_react": {"r²SCAN+rVV10": [0.0, -0.1, -1.0, -2.4], "rev-vdW-DF2": [0.0, -0.5, -2.0, -3.3], "optB88-vdW": [0.0, -0.6, -2.1, -3.3], "spread": [0.0, 0.5, 1.1, 0.9]}}, "reactions": [{"equation": "NH₃ → NH₂* + H*", "vibrations": "calculated", "over_its_transition_state_from_the_bound_molecule": {"log10_prefactor_per_second_at_250_C": 12.0, "arrhenius_activation_energy_eV_at_250_C": {"r²SCAN+rVV10": 0.69, "rev-vdW-DF2": 0.69, "optB88-vdW": 0.76}, "log10_rate_constant_per_second": {"r²SCAN+rVV10": [3.9, 5.4, 6.5, 7.3], "rev-vdW-DF2": [3.8, 5.4, 6.4, 7.2], "optB88-vdW": [3.0, 4.7, 5.9, 6.8], "spread": [0.9, 0.7, 0.6, 0.5]}}, "log10_reverse_rate_constant_per_second": {"r²SCAN+rVV10": [-8.1, -4.0, -1.2, 0.8], "rev-vdW-DF2": [-6.9, -3.1, -0.4, 1.5], "optB88-vdW": [-7.4, -3.5, -0.8, 1.2], "spread": [1.2, 0.9, 0.8, 0.7]}, "log10_chance_that_a_colliding_molecule_reacts_before_it_leaves": {"r²SCAN+rVV10": [0.0, 0.0, -0.1, -0.2], "rev-vdW-DF2": [0.0, -0.2, -0.5, -0.8], "optB88-vdW": [-0.2, -0.6, -1.0, -1.3], "spread": [0.2, 0.6, 0.9, 1.1]}, "log10_rate_per_site_per_second": {"r²SCAN+rVV10": [3.8, 4.7, 4.6, 4.5], "rev-vdW-DF2": [3.7, 4.5, 4.2, 3.9], "optB88-vdW": [3.0, 4.0, 3.7, 3.4], "spread": [0.8, 0.7, 0.9, 1.1]}}]}, "run_times": ["placing of the adsorbate's starts, by geometry alone: 2 s on 4 vCPUs (Intel Xeon).", "relaxations with a learned potential, and not DFT, 2 runs (68 atoms): 1 to 16 s each on one shared H100.", "anneals by molecular dynamics, and relaxations with a learned potential, and not DFT, 2 runs (68 atoms): 28 to 49 s each on one shared H100.", "search for poses with the learned potential PET-MAD-S 1.6.0 and D3 (68 atoms): 391 s on 16 vCPUs (Intel Xeon).", "r²SCAN+rVV10 relaxation, with the learned potential PET-MAD choosing the steps, 7 runs (64 to 68 atoms): 83 to 253 s each on 16 vCPUs (AMD EPYC).", "r²SCAN+rVV10 single point, with a search for lower electronic states, 6 runs (64 to 68 atoms): 449 to 741 s each on 16 vCPUs (AMD EPYC).", "r²SCAN+rVV10 relaxation of a molecule in the DFT code, with the learned potential PET-MAD choosing the steps (4 atoms): 13 s on 8 vCPUs (AMD EPYC).", "r²SCAN+rVV10 single point of a molecule in the DFT code, with a search for lower electronic states (4 atoms): 14 s on 8 vCPUs (AMD EPYC).", "search for the step's paths with the learned potential PET-MAD and D3(BJ) (68 atoms): 1,211 s on 16 vCPUs (AMD EPYC).", "r²SCAN+rVV10 search for saddles and their ends in the DFT code, with the learned potential PET-MAD choosing the steps (68 atoms): 1,283 s on 32 vCPUs (AMD EPYC).", "rev-vdW-DF2 single point of a molecule in the DFT code, with a search for lower electronic states (4 atoms): 10 s on 8 vCPUs (AMD EPYC).", "optB88-vdW single point of a molecule in the DFT code, with a search for lower electronic states (4 atoms): 10 s on 8 vCPUs (AMD EPYC).", "RPBE single point of a molecule in the DFT code, with a search for lower electronic states (4 atoms): 6 s on 8 vCPUs (AMD EPYC).", "rev-vdW-DF2 single point, with a search for lower electronic states, 2 runs (64 to 68 atoms): 208 to 509 s each on 16 vCPUs (AMD EPYC, Intel Xeon).", "optB88-vdW single point, with a search for lower electronic states, 2 runs (64 to 68 atoms): 215 to 506 s each on 16 vCPUs (AMD EPYC, Intel Xeon).", "RPBE single point, with a search for lower electronic states, 2 runs (64 to 68 atoms): 192 to 318 s each on 16 vCPUs (AMD EPYC).", "rev-vdW-DF2 single points on 3 structures in the DFT code, with a search for lower electronic states (68 atoms): 1,382 s on 16 vCPUs (Intel Xeon).", "optB88-vdW single points on 3 structures in the DFT code, with a search for lower electronic states (68 atoms): 533 s on 16 vCPUs (AMD EPYC).", "RPBE single points on 3 structures in the DFT code, with a search for lower electronic states (68 atoms): 2,305 s on 16 vCPUs (Intel Xeon).", "r²SCAN+rVV10 force constants by finite differences in the DFT code, 4 runs (64 to 68 atoms): 357 to 2,568 s each on 16 vCPUs (AMD EPYC, Intel Xeon).", "r²SCAN+rVV10 force constants by finite differences in the DFT code (4 atoms): 52 s on 8 vCPUs (AMD EPYC)."]}